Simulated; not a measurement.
{"formula": "HfNiSn", "space_group": "F-43m", "property": "relaxed structure and ground state", "method": {"name": "r²SCAN0", "program": "dft", "in_general": "The crystal is relaxed with density functional theory in a plane-wave PAW code, using r²SCAN0, a hybrid of r²SCAN with a quarter of exact exchange, with spin. DFT starts from a learned potential's guess (PET-MAD or PET-OMat) where that lies near the starting structure, and from the starting structure too where the guess goes far. A few collinear magnetic orders are tried wherever a moment survives, and the relaxation keeps the starting symmetry unless such an order lowers it. All this is at 0 K, for perfectly ordered crystals, without zero-point energy, spin–orbit coupling, a Hubbard U or long-range dispersion forces. Here r²SCAN relaxes each crystal first and searches its magnetic orders. r²SCAN0 then relaxes it again on a coarser k-mesh, and its energy is corrected to the usual mesh by the change that r²SCAN shows between the two. In HSE06, where we tested it, that leaves an error of about 2 meV per atom in an insulator, and up to 20 in a metal. Where both functionals give a crystal no moments and a gap of over 0.15 eV, and r²SCAN shows that the coarser mesh displaces its structure, that is corrected in the same way.", "caveats": ["Elemental Ni's magnetic order and energy are in doubt, since its d orbitals have several states. In our tests in HSE06, a ferromagnet of lower symmetry lay 0.05 eV per atom below the cubic one that was compared."]}, "notes": ["Elemental Ni's magnetic order and energy are in doubt, since its d orbitals have several states. In our tests in HSE06, a ferromagnet of lower symmetry lay 0.05 eV per atom below the cubic one that was compared."], "values": {"volume_Å3_per_atom": 18.44, "density_g_per_cm3": 10.68, "formation_energy_eV_per_atom": -0.721, "band_gap_eV": 1.16, "least_direct_gap_eV": 2.35, "magnetic_order": "none"}, "structure": {"cell": {"a": 6.048}, "sites": [["Hf", "4a", 0, 0, 0], ["Ni", "4c", 0.25, 0.25, 0.25], ["Sn", "4b", 0.5, 0.5, 0.5]], "relaxed_in": "r²SCAN0", "starting_structure": "a calculated one from the Materials Project", "before_relaxation": {"space_group": "F-43m", "cell": {"a": 6.069}, "sites": [["Hf", "4a", 0, 0, 0], ["Ni", "4c", 0.25, 0.25, 0.25], ["Sn", "4b", 0.5, 0.5, 0.5]]}}, "notes_on_the_results": {"notes": ["Relaxed HfNiSn: space group F-43m, 3 atoms in the primitive cell, 18.44 Å³ per atom, 10.68 g/cm³", "Neighbours: Hf has 4 Ni at 2.62 Å and 6 Sn at 3.02 Å. Ni has 4 Hf at 2.62 Å and 4 Sn at 2.62 Å. Sn has 4 Ni at 2.62 Å and 6 Hf at 3.02 Å.", "Formation energy: −0.721 eV per atom, from hcp Hf (space group P6_3/mmc), fcc Ni (space group Fm-3m, antiferromagnetic in the lowest state that our search found in r²SCAN0, unlike the real metal) and grey Sn (space group Fd-3m).", "Magnetism: no moments. No lower state with moments came from a search in r²SCAN, or from a start with high spins in r²SCAN0.", "r²SCAN had relaxed the crystal to 18.70 Å³ per atom.", "Band gap (r²SCAN0): 1.16 eV, indirect, from Γ to X. The least direct gap is 2.35 eV, at X. On this structure r²SCAN's gap is 0.52 eV, and its least direct gap is 1.40 eV."]}, "run_times": {"this_calculation": ["r²SCAN single point, 5 runs (3 atoms): from 3 s (5×5×5 k-mesh) to 5 s (864 k-points) on 4 vCPUs (AMD EPYC), summing to 20 s.", "r²SCAN relaxation (3 atoms, 7×7×7 k-mesh, 4 steps): 4 s on 4 vCPUs (AMD EPYC).", "r²SCAN0 single point, 3 runs (3 atoms): from 10 s (5×5×5 k-mesh) to 18 s (7×7×7 k-mesh) on 16 vCPUs (Intel Xeon), summing to 42 s.", "r²SCAN0 single point (3 atoms, 5×5×5 k-mesh, spin-polarised): 59 s on 16 vCPUs (Intel Xeon).", "r²SCAN0 relaxation (3 atoms, 5×5×5 k-mesh, 4 steps): 15 s on 16 vCPUs (Intel Xeon).", "r²SCAN single point with band energies, 2 runs (3 atoms, 432 k-points): 5 s (bands at 83 k-points) and 5 s (bands at 6 k-points) on 4 vCPUs (AMD EPYC).", "r²SCAN0 single point with band energies (3 atoms, 7×7×7 k-mesh, bands at 2 k-points): 17 s on 16 vCPUs (AMD EPYC).", "Together these used 38 vCPU-minutes."]}}